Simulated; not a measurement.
{"conductor": "Ir (fcc)", "space_group": "Fm-3m (225)", "shape": "a free-standing (111) film", "atoms_in_the_bare_cut's_repeat": "Ir3", "cover_on_the_upper_face": "N", "nominal_thickness_nm_at_r²SCAN's_lattice": 0.67, "series": ["The (111) films of Ir (fcc), with N on the upper face", "Covers on the 0.67 nm (111) film of Ir (fcc)"], "about": "The ballistic conductance counts the channels that are open along the current, with the atoms at rest. It's the most that this perfect periodic structure could pass, with ideal contacts, and isn't a resistivity: a real line conducts far less once it's longer than a mean free path, and roughness can scatter its surface's states most.", "method": "Plane-wave PAW DFT in VASP, in r²SCAN, PBEsol, RPBE and PBEsol+SOC, at 450 eV, with the datasets N and Ir, about 13 Å of vacuum and no dipole correction. The structure is r²SCAN's, and in PBEsol and RPBE it's scaled evenly to that method's own bulk volume, without being relaxed again. PBEsol+SOC adds spin–orbit coupling to PBEsol's converged potential, without further self-consistency. The self-consistent run, which gives the work function, has a Gaussian smearing of 0.06 eV, and k-points that span 60 Å or more. In its fixed potential we took the bands and their slopes at 1482 k-points in r²SCAN, on a mesh that is 3 times as fine near the Fermi level. Our own script then continued each level linearly across its cell of that mesh, found the chemical potential at 300 K, and averaged the number of open channels over the electrons' energies. The bulk's values are calculated likewise, along the same direction. The nominal thickness is that of a layer that holds the conductor's atoms at the bulk's mean volume for an atom. The adsorption energy is over the bare film and half of a molecule of N2, at 0 K and with no zero-point energy, so a negative one binds. 1 fΩ m² is 10⁻¹⁵ Ω m², and one quantum is 77.5 µS.", "structure_found_by": "It's a flat cut through the crystal. It keeps r²SCAN's bulk lattice along its plane, in the shortest repeat. PBEsol relaxed all its atoms, both as cut and from a shaken start with no symmetry. The shaken one ended no lower, to within 4 meV, so r²SCAN then relaxed the other. Longer repeats and other packings weren't searched, so it needn't be the lowest form, and a real film might reconstruct or break up. One N atom in each 2 of those repeats was then set on the upper face at 6 places in turn, and the whole film was shaken and relaxed in PBEsol. Those ended up to 0.14 eV apart, and r²SCAN relaxed the lowest, in any symmetry that it nearly had and that cost it no energy. It did the same for the next that was over 0.02 eV higher, and this is the lower of the two. Other coverages, other orders and starts beneath the face weren't tried. The cover has one atom in every 2 repeats of the bare film, or 7.8 per nm². It's perfectly ordered, so it changes the bands but scatters nothing. Its atoms lie 2.7 Å apart, in rows that are 4.7 Å apart and run at 60° to [10-1] and 30° to [1-21]. r²SCAN's relaxation has 0.1 eV of smearing, and k-points that span 40 Å or more. With those it also tried a start with parallel moments and one with mixed signs. No moment of 0.1 μB stayed that lowers the cell by 3 meV, so the final runs start with no spin.", "tests": "Our sums gave free electrons' exact conductance within 1% in one, two and three dimensions, but they can miscount at a node or a small gap, usually upwards, unless the mesh there is very fine. Several metals' bulk conductances are within about 1% of those that a second code, our DFT code, gave by another method, and CoSi's and CuAl2's within 3%. A finer mesh moved most tested bulks' by at most about 1%. In seven films, of Cu, Ru, Mo, NiAl, MoP, CoSi and NbAs, a cutoff of 600 eV, 5 Å more vacuum, denser k-points or a finer mesh for the bands moved r²SCAN's conductance by at most 1.1%, its excess energy by 0.4% and its work function by 0.03 eV (0.7%). ", "lab_check": "The conductance hasn't been checked against measurements. The work functions missed our check, on 24 clean faces of ten elements, in films of 1.5 nm or more, against Derry, Kern and Worth's recommended values (as arXiv:1902.07811 quotes them). On average r²SCAN's were 0.28 eV (5.9%) off, PBEsol's 0.20 eV (4.2%) and RPBE's 0.41 eV (8.7%), mostly too low, where our mark was 5%. Their changes between faces were 38 to 43% off, against a mark of 35%, though about 89% had the right sign.", "results": {"r²SCAN": {"ballistic_conductance_along": {"[10-1]": {"in_quanta_of_2e2_over_h_per_nm_of_width": 11.4, "per_area_of_the_cross_section_per_fOhm_m2": 1.32, "the_bulk's_per_fOhm_m2": 2.01, "over_the_bulk's": 0.658, "over_the_bare_film's": 0.615, "quanta_with_the_chemical_potential_shifted_by_eV": {"-0.2": 12.0, "-0.1": 11.7, "+0.1": 10.9, "+0.2": 10.3}, "conductivity_over_the_bulk's_if_all_states_had_one_lifetime": 0.415}, "[1-21]": {"in_quanta_of_2e2_over_h_per_nm_of_width": 11.7, "per_area_of_the_cross_section_per_fOhm_m2": 1.36, "the_bulk's_per_fOhm_m2": 1.99, "over_the_bulk's": 0.682, "over_the_bare_film's": 0.651, "quanta_with_the_chemical_potential_shifted_by_eV": {"-0.2": 12.4, "-0.1": 12.1, "+0.1": 11.1, "+0.2": 10.4}, "conductivity_over_the_bulk's_if_all_states_had_one_lifetime": 0.452}}, "density_of_states_at_the_chemical_potential_per_eV_and_atom_of_the_conductor": 0.941, "the_bulk's_density_of_states": 0.876, "mean_of_the_two_faces'_work_functions_eV": 5.9, "adsorption_energy_eV_per_atom": 0.2}, "PBEsol": {"lengths_scaled_by": 0.9951, "ballistic_conductance_along": {"[10-1]": {"in_quanta_of_2e2_over_h_per_nm_of_width": 11.5, "per_area_of_the_cross_section_per_fOhm_m2": 1.35, "the_bulk's_per_fOhm_m2": 2.04, "over_the_bulk's": 0.659, "over_the_bare_film's": 0.615, "quanta_with_the_chemical_potential_shifted_by_eV": {"-0.2": 12.1, "-0.1": 11.9, "+0.1": 11.0, "+0.2": 10.5}, "conductivity_over_the_bulk's_if_all_states_had_one_lifetime": 0.41}, "[1-21]": {"in_quanta_of_2e2_over_h_per_nm_of_width": 11.8, "per_area_of_the_cross_section_per_fOhm_m2": 1.38, "the_bulk's_per_fOhm_m2": 2.02, "over_the_bulk's": 0.683, "over_the_bare_film's": 0.651, "quanta_with_the_chemical_potential_shifted_by_eV": {"-0.2": 12.5, "-0.1": 12.2, "+0.1": 11.2, "+0.2": 10.5}, "conductivity_over_the_bulk's_if_all_states_had_one_lifetime": 0.444}}, "density_of_states_at_the_chemical_potential_per_eV_and_atom_of_the_conductor": 0.974, "the_bulk's_density_of_states": 0.895, "mean_of_the_two_faces'_work_functions_eV": 5.9, "adsorption_energy_eV_per_atom": -0.03}, "RPBE": {"lengths_scaled_by": 1.0091, "ballistic_conductance_along": {"[10-1]": {"in_quanta_of_2e2_over_h_per_nm_of_width": 11.3, "per_area_of_the_cross_section_per_fOhm_m2": 1.31, "the_bulk's_per_fOhm_m2": 1.99, "over_the_bulk's": 0.655, "over_the_bare_film's": 0.615, "quanta_with_the_chemical_potential_shifted_by_eV": {"-0.2": 11.9, "-0.1": 11.8, "+0.1": 10.8, "+0.2": 10.3}, "conductivity_over_the_bulk's_if_all_states_had_one_lifetime": 0.407}, "[1-21]": {"in_quanta_of_2e2_over_h_per_nm_of_width": 11.6, "per_area_of_the_cross_section_per_fOhm_m2": 1.34, "the_bulk's_per_fOhm_m2": 1.98, "over_the_bulk's": 0.679, "over_the_bare_film's": 0.651, "quanta_with_the_chemical_potential_shifted_by_eV": {"-0.2": 12.3, "-0.1": 12.1, "+0.1": 10.9, "+0.2": 10.3}, "conductivity_over_the_bulk's_if_all_states_had_one_lifetime": 0.44}}, "density_of_states_at_the_chemical_potential_per_eV_and_atom_of_the_conductor": 1.05, "the_bulk's_density_of_states": 0.967, "mean_of_the_two_faces'_work_functions_eV": 5.68, "adsorption_energy_eV_per_atom": 0.49}, "PBEsol+SOC": {"lengths_scaled_by": 0.9951, "ballistic_conductance_along": {"[10-1]": {"in_quanta_of_2e2_over_h_per_nm_of_width": 10.6, "per_area_of_the_cross_section_per_fOhm_m2": 1.24, "the_bulk's_per_fOhm_m2": 1.94, "over_the_bulk's": 0.637, "over_the_bare_film's": 0.612, "quanta_with_the_chemical_potential_shifted_by_eV": {"-0.2": 10.8, "-0.1": 11.0, "+0.1": 10.1, "+0.2": 9.74}, "conductivity_over_the_bulk's_if_all_states_had_one_lifetime": 0.361}, "[1-21]": {"in_quanta_of_2e2_over_h_per_nm_of_width": 11.2, "per_area_of_the_cross_section_per_fOhm_m2": 1.3, "the_bulk's_per_fOhm_m2": 1.92, "over_the_bulk's": 0.678, "over_the_bare_film's": 0.66, "quanta_with_the_chemical_potential_shifted_by_eV": {"-0.2": 11.3, "-0.1": 11.5, "+0.1": 10.7, "+0.2": 10.1}, "conductivity_over_the_bulk's_if_all_states_had_one_lifetime": 0.414}}, "density_of_states_at_the_chemical_potential_per_eV_and_atom_of_the_conductor": 1.06, "the_bulk's_density_of_states": 0.91}}, "agreement_on_the_conductance_per_area": {"[10-1]": {"range_across_methods_as_percent_of_their_mean": 8, "it_is": "below the bulk's in every method"}, "[1-21]": {"range_across_methods_as_percent_of_their_mean": 6, "it_is": "below the bulk's in every method"}}, "inside_the_film": {"about": "In r²SCAN. The shares of the conductance along [10-1] weigh each state by its projections on the atoms' spheres, which favour d orbitals.", "layers": 3, "spacings_of_the_top_layers_in_the_bulk_and_here_A": [[2.224, 2.269], [2.224, 2.162]], "the_cover": {"atoms_per_nm2": 7.8, "height_over_the_conductor's_highest_atom_A": 1.15, "bonds_within_1.25_times_its_shortest_A": {"Ir": [1.92, 2.01, 2.01]}, "percent_of_the_conductance": 2.0}, "percent_of_the_conductance_by_layer_from_the_top": [["Ir2", 26.6], ["Ir2", 36.0], ["Ir2", 35.3]]}, "structure_in_r²SCAN": {"repeat_A": [[4.086, 2.3591, 0.0], [-1.362, 2.3591, 0.0]], "currents'_directions": {"[10-1]": [1.0, 0.0, 0.0], "[1-21]": [0.0, -1.0, 0.0]}, "atoms_A": [["Ir", 2.736, 1.588, 7.494], ["Ir", 1.367, 0.798, 9.598], ["Ir", 0.014, 0.016, 11.882], ["Ir", 4.084, 3.939, 7.475], ["Ir", 2.719, 3.151, 9.696], ["Ir", 1.418, 2.399, 11.949], ["N", 1.303, 0.761, 13.1]]}, "notes_on_the_results": {"doubts": ["In r²SCAN the cover is unstable to its molecules at this coverage."]}, "run_times": ["r²SCAN relaxation of a bulk crystal, in VASP, 2 runs (1 atoms): 13 to 29 s each on 16 vCPUs (AMD EPYC).", "r²SCAN bands of a bulk crystal, in VASP (1 atoms): 200 s on 16 vCPUs (AMD EPYC).", "PBEsol relaxation of a bulk crystal, in VASP, 2 runs (1 atoms): 6 to 26 s each on 16 vCPUs (AMD EPYC).", "PBEsol bands of a bulk crystal, in VASP (1 atoms): 95 s on 16 vCPUs (AMD EPYC).", "RPBE relaxation of a bulk crystal, in VASP, 2 runs (1 atoms): 7 to 15 s each on 16 vCPUs (AMD EPYC).", "RPBE bands of a bulk crystal, in VASP (1 atoms): 379 s on 16 vCPUs (AMD EPYC).", "PBEsol bands with spin–orbit coupling of a bulk crystal, in VASP (1 atoms): 740 s on 16 vCPUs (AMD EPYC).", "PBEsol relaxation of a film, in VASP, 10 runs (3 to 7 atoms): 29 to 567 s each on 16 vCPUs (AMD EPYC).", "r²SCAN relaxation of a film, in VASP, 3 runs (3 to 7 atoms): 61 to 718 s each on 16 vCPUs (AMD EPYC, Intel Xeon).", "r²SCAN single point of a film, in VASP, 7 runs (3 to 7 atoms): 61 to 534 s each on 16 vCPUs (AMD EPYC).", "r²SCAN bands of a film, in VASP, 2 runs (3 to 7 atoms): 669 to 8,328 s each on 16 vCPUs (AMD EPYC).", "r²SCAN single point of a bulk crystal, in VASP (1 atoms): 42 s on 16 vCPUs (AMD EPYC).", "PBEsol bands of a film, in VASP, 2 runs (3 to 7 atoms): 280 to 1,395 s each on 16 vCPUs (AMD EPYC).", "PBEsol single point of a bulk crystal, in VASP (1 atoms): 28 s on 16 vCPUs (Intel Xeon).", "RPBE bands of a film, in VASP, 2 runs (3 to 7 atoms): 329 to 1,989 s each on 16 vCPUs (AMD EPYC, Intel Xeon).", "RPBE single point of a bulk crystal, in VASP (1 atoms): 20 s on 16 vCPUs (Intel Xeon).", "PBEsol bands with spin–orbit coupling of a film, in VASP, 2 runs (3 to 7 atoms): 910 to 11,203 s each on 16 vCPUs (AMD EPYC, Intel Xeon).", "PBEsol relaxation of a film, in VASP, which ended unfinished (7 atoms): 1,120 s on 16 vCPUs (AMD EPYC).", "r²SCAN relaxation of a molecule, in VASP, 2 runs (2 atoms): 21 to 35 s each on 16 vCPUs (AMD EPYC).", "r²SCAN single point of a molecule, in VASP (2 atoms): 20 s on 16 vCPUs (AMD EPYC).", "PBEsol single point of a film, in VASP (3 atoms): 22 s on 16 vCPUs (AMD EPYC).", "PBEsol relaxation of a molecule, in VASP, 2 runs (2 atoms): 8 to 25 s each on 16 vCPUs (AMD EPYC, Intel Xeon).", "PBEsol single point of a molecule, in VASP (2 atoms): 11 s on 16 vCPUs (AMD EPYC).", "RPBE single point of a film, in VASP (3 atoms): 38 s on 16 vCPUs (Intel Xeon).", "RPBE relaxation of a molecule, in VASP, 2 runs (2 atoms): 7 to 18 s each on 16 vCPUs (AMD EPYC, Intel Xeon).", "RPBE single point of a molecule, in VASP (2 atoms): 19 s on 16 vCPUs (AMD EPYC)."]}